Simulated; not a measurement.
{"formula": "Ag2GaSbTe4", "space_group": "Fmm2", "property": "electronic permittivity and Born charges", "method": {"name": "HSE06 perturbation theory, with the ions held, on the structure from r²SCAN+rVV10", "program": "dft", "known_error": "In our tests of HSE06 on 19 crystals without moments, the electronic permittivity was typically 2% from the measured one, and at worst 35% too low."}, "notes": ["HSE06, or a U, can also open a gap in a crystal that is really a metal, and an insulator's response then doesn't apply to it.", "The structure's stability wasn't tested in HSE06.", "The remaining notes are on the crystal's structure and ground state.", "r²SCAN+rVV10 puts Cu's and Ag's filled d levels too high, so such a compound's gap is typically 0.6 to 1.1 eV too narrow, and can close."], "caution": "Some of these results are doubtful; see the notes after them.", "values": {"electronic_permittivity": null, "refractive_index": null, "principal_refractive_indices": null, "birefringence": null, "reflectance_below_the_gap": null, "electronic_polarisability_Å3_per_formula_unit": null, "electronic_permittivity_tensor": null, "born_charges_e": null}, "structure": {"cell": {"a": 8.51, "b": 10.131, "c": 11.717}, "sites": [["Ag", "8b", 0.25, 0.25, 0], ["Ga", "4a", 0, 0, 0.2384], ["Sb", "4a", 0, 0, 0.7705], ["Te", "8c", 0, 0.221, 0.3489], ["Te", "8d", 0.2521, 0, 0.1025]], "relaxed_in": "r²SCAN+rVV10", "starting_structure": "a calculated one from the Alexandria database"}, "ground_state": {"method": "r²SCAN+rVV10", "program": "dft", "energy_above_hull_meV_per_atom": 99, "magnetic_order": "none"}, "notes_on_the_results": {"notes": ["The numbers that follow are only as calculated, and are too unsure to count as results. The response to a field didn't converge with the k-points of our usual mesh, and no finer one was run. The DFT code puts the error of ε∞ at 5.4.", "Electronic permittivity ε∞, with the ions held: 9.56 along a, 18.85 along b and 9.03 along c, with a mean of 12.48. Well below the gap and above the vibrations, the mean gives a refractive index of 3.533, and the birefringence is 1.337.", "Born charges in e, as means over directions: Ag +1.01, Ga +3.06 (principal values +1.84, +3.06 and +4.26), Sb +3.95 (principal values +1.08, +1.93 and +8.84), Te1 −3.08 (principal values −6.48, −1.47 and −1.28), Te2 −1.44 (principal values −2.29, −1.05 and −0.98).", "The crystal has no gap in r²SCAN+rVV10, and a separate run found one of 0.14 eV in HSE06. Band gap in HSE06, with spin–orbit coupling: none, or under 0.05 eV, against 0.14 eV without it.", "Where the gap without exact exchange is narrow or closed, as it is here, HSE06's electronic permittivity can be far off."]}, "run_times": {"this_property": ["HSE06 single point (8 atoms, 45 k-points): 35 s on 16 vCPUs (Intel Xeon).", "HSE06 DFPT permittivity and Born charges with their ground state (8 atoms, 45 k-points, 144-point k-mesh for the field's response in a reduced basis, 2×2×2 k-mesh for the exact exchange in that response): 38 min on 32 vCPUs (Intel Xeon).", "Together these used 20 vCPU-hours."]}}